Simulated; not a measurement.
{"formula": "K3GaTe3", "space_group": "P2_1/c", "property": "band gap", "method": {"name": "HSE06, without phonons or spin–orbit coupling, but for the values that name the coupling", "program": "dft", "known_error": "In our tests on 150 semiconductors to which it gave 1 to 4 eV, HSE06 missed the measured gap by 0.3 eV on average, and was up to about 1 eV too narrow in ionic ones."}, "notes": ["HSE06's band edges were sought on its k-mesh, at points where the ground state's bands lie at or near their edges, and where its own levels pointed to a narrower gap. So a place that symmetry doesn't fix is usually taken from those bands, and is only rough.", "The change that spin–orbit coupling makes to the gap is from HSE06 made self-consistent with it.", "HSE06's band edges weren't searched for again with the coupling, so its gap with that may really be narrower.", "In our tests on 16 gaps under 4 eV, HSE06 with the coupling was 0.2 eV narrower than measured on average, and it can be 1 eV narrower in an ionic crystal.", "Coordinates of k are in the reciprocal axes of the conventional cell."], "caution": "The crystal's structure or ground state is in some doubt; see the notes after the results.", "values": {"band_gap_eV": 2.33, "gap_type": "indirect, but nearly direct", "valence_top_at": "near k = (0.54, 0, −0.3)", "conduction_bottom_at": "Γ", "least_direct_gap_eV": 2.35, "least_direct_gap_at": "Γ", "band_gap_with_spin_orbit_eV": 2.15, "gap_type_with_spin_orbit": "direct, or nearly so", "least_direct_gap_with_spin_orbit_eV": 2.15}, "structure": {"cell": {"a": 8.566, "b": 13.507, "c": 11.19, "beta": 127.26}, "sites": [["K", "4e", 0.1214, 0.1876, 0.4106], ["K", "4e", 0.3357, 0.5948, 0.1012], ["K", "4e", 0.3585, 0.6117, 0.5241], ["Ga", "4e", 0.066, 0.5659, 0.6664], ["Te", "4e", 0.1354, 0.0596, 0.7309], ["Te", "4e", 0.1656, 0.1116, 0.13], ["Te", "4e", 0.3604, 0.6888, 0.8177]], "relaxed_in": "r²SCAN+rVV10", "starting_structure": "a calculated one from the Materials Project"}, "ground_state": {"method": "r²SCAN+rVV10", "program": "dft", "energy_above_hull_meV_per_atom": 5, "band_gap_eV": 1.84, "band_gap_with_spin_orbit_eV": 1.71, "magnetic_order": "none"}, "notes_on_the_results": {"notes": ["The remaining notes are on the crystal's structure and ground state.", "The crystal lies 5 meV per atom above another structure of this formula, one from Alexandria in space group Cmce.", "The ground state's band edges weren't searched for again with spin–orbit coupling, so its gap with that may be too wide."]}, "run_times": {"this_property": ["HSE06 single point with band energies, 2 runs (28 atoms): 26 s (4 k-points, bands at 1 k-point) and 59 s (6 k-points, bands at 7 k-points) on 32 vCPUs (AMD EPYC).", "HSE06+SOC single point with band energies (28 atoms, 4 k-points, bands at 1 k-point): 2.8 min on 32 vCPUs (AMD EPYC).", "Together these used 2.2 vCPU-hours."]}}